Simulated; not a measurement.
{"formula": "ScAgSn2", "space_group": "P4/mmm", "property": "plasma frequency and Fermi velocity", "method": {"name": "r²SCAN", "program": "The DFT code and BoltzTraP2 26.3.1", "known_error": "In our tests on 28 metals, its plasma frequencies missed the measured ones by 13% in the median and were mostly too high, most of all in the magnets Fe and FeSn, at 1.7 and 2.6 times the measured."}, "notes": ["BoltzTraP2 interpolated the bands from 564 irreducible k-points. The sums over the Fermi surface are at 300 K, without spin–orbit coupling. The plasma frequency is Drude's, unscreened. All electrons are taken to have one mean free path λ, which isn't calculated. Correlations that make electrons heavier are left out.", "The remaining notes are on the crystal's structure and ground state.", "r²SCAN puts grey tin, the reference for Sn, about 0.1 eV per atom too far below white tin, the metal (against the real difference in Mehl et al., arXiv:2010.07168). So a metal's formation energy can be about 0.1 eV too high for each Sn atom, as our fit to measured intermetallics also finds, with a wide scatter. That changes its energy above the hull only where elemental Sn is a competing phase."], "structure": {"cell": {"a": 4.54, "c": 4.189}, "sites": [["Sc", "1a", 0, 0, 0], ["Ag", "1c", 0.5, 0.5, 0], ["Sn", "2e", 0, 0.5, 0.5]], "relaxed_in": "r²SCAN", "starting_structure": "a calculated one, made by putting other elements into a structure from the Materials Project or the Crystallography Open Database and relaxing it with the learned potential PET-OMat"}, "values": {"plasma_frequency_eV": 5.49, "rms_fermi_velocity_1e5_m_per_s": 7.52, "resistivity_times_mean_free_path_1e-16_ohm_m2": 13.1, "lowest_plasma_frequency_eV": 5.16, "highest_plasma_frequency_eV": 6.1, "resistivity_times_mean_free_path_along_best_axis_1e-16_ohm_m2": 10.8, "resistivity_times_mean_free_path_along_worst_axis_1e-16_ohm_m2": 14.7}, "ground_state": {"method": "r²SCAN", "program": "dft", "energy_above_hull_meV_per_atom": 55, "magnetic_order": "none"}, "notes_on_the_results": {"notes": ["The plasma frequency is 5.16 eV in the ab plane and 6.10 along c, with a root mean square of 5.49. On their own k-mesh, these sums have 0.44 states per eV and atom at the Fermi level.", "The resistivity times λ is 14.7 × 10⁻¹⁶ Ω m² in the ab plane and 10.8 along c, with a harmonic mean of 13.1."]}, "run_times": {"this_property": ["r²SCAN single point with band energies, 5 runs (4 atoms, 490 k-points): from 8 s (bands at 96 k-points) to 14 s (bands at 564 k-points) on 4 vCPUs (AMD EPYC), summing to 53 s.", "BoltzTraP2, band interpolation and Boltzmann transport, 3 runs (4 atoms, 3 bands): from 8 s (96 irreducible k-points) to 13 s (564 irreducible k-points) on 4 vCPUs (AMD EPYC), summing to 33 s.", "Together these used 5.7 vCPU-minutes."]}}